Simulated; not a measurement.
{"formula": "YCu", "space_group": "Pm-3m", "property": "relaxed structure and ground state", "method": {"name": "rev-vdW-DF2", "program": "VASP 6.6.1", "in_general": "The crystal is relaxed with density functional theory in VASP, a plane-wave PAW code, using rev-vdW-DF2, a nonlocal van der Waals functional, with spin. DFT starts from a learned potential's guess (PET-MAD or PET-OMat) where that lies near the starting structure, and from the starting structure too where the guess goes far. A few collinear magnetic orders are tried wherever a moment survives, and the relaxation keeps the starting symmetry unless such an order lowers it. All this is at 0 K, for perfectly ordered crystals, without zero-point energy, spin–orbit coupling or a Hubbard U. VASP gives the energies, forces and stresses, and our own optimiser moves the atoms and the cell, with the stress corrected for the finite cutoff."}, "values": {"volume_Å3_per_atom": 20.6, "density_g_per_cm3": 6.14, "formation_energy_eV_per_atom": -0.285, "band_gap_eV": 0.0, "magnetic_order": "none"}, "structure": {"cell": {"a": 3.454}, "sites": [["Y", "1a", 0, 0, 0], ["Cu", "1b", 0.5, 0.5, 0.5]], "relaxed_in": "rev-vdW-DF2", "starting_structure": "a calculated one from the Materials Project", "before_relaxation": {"space_group": "Pm-3m", "cell": {"a": 3.458}, "sites": [["Y", "1a", 0, 0, 0], ["Cu", "1b", 0.5, 0.5, 0.5]]}}, "notes_on_the_results": {"notes": ["Relaxed YCu: space group Pm-3m, 2 atoms in the primitive cell, 20.60 Å³ per atom, 6.14 g/cm³", "Neighbours: Y has 8 Cu at 2.99 Å and 6 Y at 3.45 Å. Cu has 8 Y at 2.99 Å and 6 Cu at 3.45 Å.", "Formation energy: −0.285 eV per atom, from hcp Y (space group P6_3/mmc) and fcc Cu (space group Fm-3m).", "Magnetism: no moments. No lower state came from starting with parallel spins.", "Band gap (rev-vdW-DF2): none, so it is a metal. The density of states at the Fermi level, averaged over about 0.1 eV, is 0.57 per eV per atom."]}, "run_times": {"this_calculation": ["VASP, rev-vdW-DF2 single point, 3 runs (2 atoms, light settings): from 17 s (11×11×11 k-mesh) to 22 s (11×11×11 k-mesh, spin-polarised) on 16 vCPUs (Intel Xeon), summing to 60 s.", "The learned potential PET-OMat, finite-difference Hessian to precondition DFT's relaxation, 2 runs (2 atoms): 10 to 12 s each on 4 vCPUs (AMD EPYC).", "VASP, rev-vdW-DF2 relaxation, 2 runs (2 atoms, 3 steps): 37 s (1,024 k-points) and 62 s (2,916 k-points) on 16 vCPUs.", "VASP, rev-vdW-DF2 single point with band energies (2 atoms, 1,024 k-points, bands at 118 k-points): 32 s on 16 vCPUs (AMD EPYC).", "Together these used 52 vCPU-minutes."]}}